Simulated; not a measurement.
{"formula": "Ba3Rh2O9", "space_group": "R-3c", "property": "magnetic ordering temperature, exchange couplings and magnons", "method": {"name": "r²SCAN linear response, with a classical Monte Carlo", "program": "The DFT code and UppASD 6.0.2", "known_error": "On insulators it came within a fifth of the measured ordering temperature for 10 of 16 in our first test, but within a quarter for only 3 of 11 in a second, where it gave 0.5 to 5 times the measured one."}, "notes": ["The spins are turned slightly, with all the electrons free to relax, and the energy is mapped on E = −Σ J e·e over pairs of unit vectors, so a positive J favours parallel spins.", "The magnons are from linear spin-wave theory without anisotropy.", "The response is on a k-mesh of 54 points, with 292 empty bands and a smearing of 0.05 eV.", "Moments on 4d and 5d elements, here Rh, often shrink when they're turned far, which this model leaves out. Of the insulators on which we first tested this response against measurement, only one had such spins.", "The Curie–Weiss temperature is much rougher than an ordering temperature, and can have the wrong sign where couplings compete.", "A coupling's neighbours are the number of such pairs that an atom of its first site has, on average.", "With the same couplings, quantum spins S would have mean-field and Curie–Weiss temperatures (S + 1)/S times as large as these classical ones.", "An element's sites are numbered as they come in the structure.", "The remaining notes are on the crystal's structure and ground state.", "r²SCAN can choose the wrong magnetic order, or give one to a crystal that really has none."], "caution": "The crystal's structure or ground state is in some doubt; see the notes after the results.", "structure": {"cell": {"a": 10.002, "c": 13.884}, "sites": [["Ba", "18e", 0.3337, 0, 0.25], ["Rh", "12c", 0, 0, 0.1494], ["O", "18e", 0.851, 0, 0.25], ["O", "36f", 0.0007, 0.1625, 0.4132]], "relaxed_in": "r²SCAN", "starting_structure": "a calculated one from the Alexandria database"}, "values": {"neel_temperature_K": 123, "mean_field_temperature_K": 276, "curie_weiss_temperature_K": -265, "model_keeps_the_order": true, "magnon_bandwidth_meV": 53, "fastest_magnon_speed_km_per_s": 26, "slowest_magnon_speed_km_per_s": 11, "mean_spins_with_what_they_induce_μB": {"Rh": 2.7}, "chief_couplings": [{"pair": "Rh–Rh", "distance_Å": 2.79, "neighbours": 1, "spins": "opposed", "J_meV": -23.9}, {"pair": "Rh–Rh", "distance_Å": 4.15, "neighbours": 1, "spins": "opposed", "J_meV": -38.0}, {"pair": "Rh–Rh", "distance_Å": 5.79, "neighbours": 3, "spins": "opposed", "J_meV": -2.0}, {"pair": "Rh–Rh", "distance_Å": 6.06, "neighbours": 3, "spins": "opposed", "J_meV": -0.5}, {"pair": "Rh–Rh", "distance_Å": 6.22, "neighbours": 6, "spins": "parallel", "J_meV": 0.25}]}, "ground_state": {"method": "r²SCAN", "program": "dft", "energy_above_hull_meV_per_atom": 0, "magnetic_order": "antiferromagnetic"}, "notes_on_the_results": {"notes": ["In this calculation it is an insulator. The moment on O2 (0.36 μB) counts as induced, and not as a spin.", "All of one atom's couplings add up to: Rh +71.4 meV. In such a sum each counts as positive where it favours this order. The model fades them out between 7 and 14 Å, and each sum is of the faded ones, though the chief couplings are given whole. In the model, parallel spins lie 70 meV per spin above this order, with the structure held.", "In the model this order is stable against every small turn, so no spiral, canting or other order lies lower.", "The remaining notes are on the crystal's structure and ground state.", "Without a U, the gap in r²SCAN of a compound with moments on an open d shell can be several times too narrow.", "The ground state leaves out spin–orbit coupling, which is strong on Rh, and can change or remove the moments, and with them the order and any gap."]}, "run_times": {"this_property": ["r²SCAN single point (28 atoms, 50 k-points, spin-polarised, light settings): 9 s on 16 vCPUs (AMD EPYC).", "r²SCAN single point with exchange couplings (28 atoms, 54 k-points, spin-polarised): 4.4 min on 16 vCPUs (AMD EPYC).", "UppASD, classical Heisenberg Monte Carlo temperature scan with the model's ground state and spin waves (4 spins and 232 couplings per cell, supercells of some thousands of spins): 35 s on 16 vCPUs (AMD EPYC).", "Together these used 82 vCPU-minutes."]}}